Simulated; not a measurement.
{"formula": "SrWON2", "space_group": "P1", "property": "Seebeck coefficient against doping and temperature", "of": {"carriers": "holes"}, "method": {"name": "Boltzmann equation at a constant relaxation time, on HSE06's bands with spin–orbit coupling, as our own script fitted them to its levels and r²SCAN's", "program": "The DFT code and BoltzTraP2 26.3.1", "known_error": "In our tests on 16 doped crystals with gaps under 1 eV in r²SCAN, it missed 66 measured coefficients by 20 μV/K in the median, and nine in ten by under 70. Our checks add no k-points between the lines that a note describes, so a value can occasionally be off by several times what they show, above all where many bands cross near an edge, as in a supercell."}, "notes": ["Each mass is that of one parabolic band with as many holes and the same conductivity or Seebeck coefficient.", "While one sign of carrier conducts, the coefficient depends on how the relaxation time changes with energy, and not on its length. The second set of values has scattering in proportion to the density of states, which in doped crystals missed measurements by more, nearly always falling short, and sometimes had the wrong sign.", "The highest power factor is sought among the dopings of 10¹⁷ to 10²¹ per cm³ that give the coefficient the carriers' own sign, and leave the Fermi level within 0.5 eV of the gap.", "Doping only moves the Fermi level in the static crystal's bands, which is crude at 10²¹ per cm³. Phonon drag and polarons are left out, and whether the crystal can be so doped or so heated isn't calculated."], "caution": "Some of these results are doubtful; see the notes after them.", "structure": {"cell": {"a": 5.613, "b": 5.664, "c": 9.802, "alpha": 74.53, "beta": 73.71, "gamma": 60.72}, "sites": [["Sr", "1a", 0, 0, 0], ["Sr", "1a", 0.2345, 0.2729, 0.2445], ["Sr", "1a", 0.4874, 0.5349, 0.4836], ["Sr", "1a", 0.7432, 0.7678, 0.7451], ["W", "1a", 0.1028, 0.1576, 0.6115], ["W", "1a", 0.386, 0.3946, 0.8575], ["W", "1a", 0.6352, 0.6164, 0.1075], ["W", "1a", 0.8409, 0.9211, 0.3731], ["O", "1a", 0.2469, 0.7507, 0.2658], ["O", "1a", 0.2693, 0.1867, 0.7797], ["O", "1a", 0.4949, 0.0039, 0.036], ["O", "1a", 0.773, 0.7159, 0.2675], ["N", "1a", 0.0091, 0.5044, 0.5214], ["N", "1a", 0.2609, 0.7146, 0.7431], ["N", "1a", 0.4762, 0.5272, 0.0013], ["N", "1a", 0.5114, 1.0057, 0.5053], ["N", "1a", 0.7396, 0.2472, 0.2466], ["N", "1a", 0.7596, 0.2258, 0.7665], ["N", "1a", 0.9836, 0.507, 1.0007], ["N", "1a", 0.9972, 0.029, 0.4967]], "relaxed_in": "r²SCAN", "starting_structure": "a calculated one from the Open Quantum Materials Database"}, "values": {"net_doping_per_cm3": [1e+18, 1e+19, 1e+20, 1e+21], "seebeck_coefficient_microvolt_per_K": {"300 K": [590, 393, 204, 50], "600 K": [670, 471, 275, 96], "900 K": [711, 516, 319, 133]}, "seebeck_coefficient_with_scattering_by_density_of_states_microvolt_per_K": {"300 K": [527, 332, 159, 32], "600 K": [627, 430, 237, 61], "900 K": [666, 474, 278, 92]}, "seebeck_coefficient_by_axis_microvolt_per_K": {"best conducting": {"300 K": [590, 392, 204, 52], "600 K": [670, 472, 276, 99], "900 K": [713, 517, 320, 134]}, "second": {"300 K": [592, 395, 205, 43], "600 K": [664, 466, 269, 75], "900 K": [697, 499, 300, 104]}, "third": {"300 K": [529, 332, 154, null], "600 K": [787, 591, 414, 284], "900 K": [831, 694, 497, 285]}}, "conductivity_over_relaxation_time_1e18_per_ohm_m_s": {"300 K": [0.029, 0.29, 2.8, 24], "600 K": [0.026, 0.26, 2.6, 22], "900 K": [0.024, 0.24, 2.3, 20]}, "conductivity_over_relaxation_time_by_axis_1e18_per_ohm_m_s": {"best conducting": {"300 K": [0.049, 0.49, 4.8, 41], "600 K": [0.044, 0.44, 4.4, 39], "900 K": [0.04, 0.4, 3.9, 35]}, "second": {"300 K": [0.037, 0.37, 3.7, 31], "600 K": [0.033, 0.33, 3.3, 27], "900 K": [0.029, 0.28, 2.8, 22]}, "third": {"300 K": [0.0014, 0.013, 0.1, null], "600 K": [0.0013, 0.013, 0.13, 2.3], "900 K": [0.0025, 0.024, 0.25, 4.0]}}, "undoped_seebeck_coefficient_microvolt_per_K": {"600 K": -324, "900 K": -238}, "undoped_seebeck_coefficient_with_scattering_by_density_of_states_microvolt_per_K": {"600 K": -730, "900 K": -508}, "undoped_seebeck_coefficient_by_axis_microvolt_per_K": {"best conducting": {"600 K": -462, "900 K": -378}, "second": {"600 K": -904, "900 K": -564}, "third": {"600 K": 1236, "900 K": 873}}, "undoped_conductivity_over_relaxation_time_1e18_per_ohm_m_s": {"600 K": 1.2e-05, "900 K": 0.002}, "undoped_conductivity_over_relaxation_time_by_axis_1e18_per_ohm_m_s": {"best conducting": {"600 K": 1.8e-05, "900 K": 0.0031}, "second": {"600 K": 1.3e-05, "900 K": 0.0021}, "third": {"600 K": 6.3e-06, "900 K": 0.00099}}, "undoped_carriers_of_each_sign_per_cm3": {"600 K": 180000000000000.0, "900 K": 3.2e+16}, "fermi_level_below_the_valence_band_top_eV": {"300 K": [-0.11, -0.05, 0.02, 0.17], "600 K": [-0.28, -0.16, -0.03, 0.15], "900 K": [-0.46, -0.29, -0.1, 0.13]}, "conductivity_mass_in_electron_masses": {"300 K": [0.97, 0.97, 0.99, 1.2], "600 K": [1.1, 1.1, 1.1, 1.3], "900 K": [1.2, 1.2, 1.2, 1.4]}, "seebeck_mass_in_electron_masses": {"300 K": [2.1, 2.1, 2.1, 1.7], "600 K": [2.0, 2.0, 1.9, 1.7], "900 K": [1.8, 1.8, 1.8, 1.7]}, "highest_power_factor_over_relaxation_time_1e10_W_per_m_K2_s": {"300 K": 13, "600 K": 26, "900 K": 38}, "doping_at_that_power_factor_per_cm3": {"300 K": 2e+20, "600 K": 4e+20, "900 K": 6e+20}, "seebeck_coefficient_at_that_power_factor_microvolt_per_K": {"300 K": 155, "600 K": 168, "900 K": 170}, "gap_of_these_bands_eV": 1.41}, "ground_state": {"method": "r²SCAN", "program": "dft", "energy_above_hull_meV_per_atom": 0, "magnetic_order": "none"}, "notes_on_the_results": {"notes": ["The bands are r²SCAN's, corrected by a fit to HSE06's own levels at 40 k-points. Near the edges the fit misses a point that is left out of it by about 2 meV, on average.", "The bands have a gap of 1.41 eV, against a gap of 0.85 eV in r²SCAN with spin–orbit coupling.", "Within 0.3 eV of their top, the valence bands have maxima at Γ (one valley) and at Γ (one valley, 0.28 eV lower).", "The sums count the calculated bands' states within 1.2 eV of the band edges, with BoltzTraP2's limit on the Fermi function's argument (fd._FD_XMAX) set to 60. For the second set, our script finds the mean squared velocity at each energy in bins of 0.005 meV, on up to eight randomly shifted k-meshes.", "BoltzTraP2 interpolated the bands from 1,833 k-points that symmetry leaves distinct, and misses further points near the edges by about 1 meV. The crystal's lattice planes lie up to 9.3 Å apart, so each k-point near a band edge was put on a line of 12 across the zone, at right angles to those planes. As a check, the sums were repeated with lines of half as many, and with a Fourier series that is smoother from one line to the next, each time with other random shifts. That changes the given tables of Seebeck coefficients and conductivities by 3% or less, with a coefficient's size taken as at least 86 μV/K and at most 500. The values along an axis are null wherever it conducts under 2% as well as the best, since the fit's errors of a few meV can exceed the bands' own dispersion along it.", "The undoped values hang on the gap, and the coefficient above all on the assumption that electrons and holes have the same relaxation time. At 600 and 900 K they hold only for a perfect crystal, since a real one's defects can outnumber so few carriers. At 300 K so few carriers cross the gap that they aren't given.", "The values without an axis are for grains of all orientations side by side. In so low a symmetry the axes are the conductivity's principal ones, which are found anew at each doping and temperature. It can conduct under 5% as well along the third as it does at best, so the coefficient there is of little use, and a few carriers of the other sign can set it.", "The remaining notes are on the crystal's structure and ground state.", "At its size, the gap in r²SCAN is typically 20 to 40% too narrow, by our tests, and can be under half the real one."]}, "run_times": {"this_property": ["r²SCAN+SOC single point with band energies, 11 runs (20 atoms, 75 k-points): from 35 s (bands at 10 k-points) to 1.8 min (bands at 90 k-points) on 16 vCPUs (AMD EPYC), summing to 14 min.", "Gaussian-process model of a hybrid's correction to the bands, 3 runs: 4 to 5 s each on 4 vCPUs (AMD EPYC), summing to 14 s.", "HSE06+SOC single point with band energies, 3 runs (20 atoms, 18 k-points, light settings): from 2.9 min (bands at 9 k-points) to 3.5 min (bands at 12 k-points) on 16 vCPUs (AMD EPYC), summing to 9.5 min.", "r²SCAN+SOC single point with band energies, 13 runs (20 atoms, 75 k-points, bands at 94 k-points): 2.9 to 8.5 min each on 16 vCPUs (Intel Xeon), summing to 54 min.", "BoltzTraP2, band interpolation and Boltzmann transport, 3 runs (20 atoms, 18 bands): from 32 s (1,458 irreducible k-points) to 37 s (1,833 irreducible k-points) on 4 vCPUs (AMD EPYC), summing to 1.7 min.", "BoltzTraP2, band interpolation and search for valleys (20 atoms, 18 bands, 617 irreducible k-points): 7 s on 4 vCPUs (AMD EPYC).", "Together these used 21 vCPU-hours."]}}